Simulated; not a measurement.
{"formula": "AlVO4", "space_group": "C222_1", "property": "Pockels effect", "method": {"name": "r²SCAN perturbation theory for χ⁽²⁾, the Raman tensors, the Born charges and the vibrations at Γ, in a clamped cell at 0 K and at low optical frequency", "program": "The DFT code, with our own scripts for combining those by Veithen, Gonze and Ghosez's formula", "known_error": "In our tests of χ⁽²⁾, from which the electrons' part follows, on 17 crystals with gaps over 1.5 eV in r²SCAN, a main entry was typically 15% from the one measured with infrared light and at worst 3 times it, in NaNO₂, and small entries were far rougher."}, "notes": ["The electrons' response keeps r²SCAN's own gap, which is about 3.8 eV on its k-mesh, though a mesh can miss the band edges. The electrons' part of r doesn't rest on the vibrations, and is given for its own best directions.", "The remaining notes are on the crystal's structure and ground state.", "In our tests on thirteen oxides of pentavalent V, the gap in r²SCAN was from 13% narrower than the measured one to 30% wider, and more often wider."], "caution": "The crystal's structure or ground state is in some doubt; see the notes after the results.", "values": {"largest_r_pm_per_V": null, "largest_n3r_pm_per_V": null, "largest_n3r_over_the_permittivity_along_the_field_pm_per_V": null, "largest_electrons_part_pm_per_V": 2.12, "refractive_indices_for_light_polarised": {"along a": 1.566, "along b": 1.566, "along c": 1.566}}, "structure": {"cell": {"a": 7.933, "b": 7.932, "c": 7.922}, "sites": [["Al", "4a", 0.2389, 0, 0], ["V", "4b", 0, 0.2611, 0.25], ["O", "8c", 0.1115, 0.1377, 0.1153], ["O", "8c", 0.1344, 0.3848, 0.3618]], "relaxed_in": "r²SCAN", "starting_structure": "a calculated one from the Alexandria database"}, "ground_state": {"method": "r²SCAN", "program": "dft", "energy_above_hull_meV_per_atom": 40, "magnetic_order": "none"}, "notes_on_the_results": {"notes": ["No r is given. A polar vibration, at 22i cm⁻¹, is too near zero to tell whether the crystal would distort, since for such a vibration a real frequency under 32 cm⁻¹ can't be told from an imaginary one. That vibration's kinetic energy is 100% O.", "The remaining notes are on the crystal's structure and ground state.", "The crystal lies 40 meV per atom above another structure of this formula, one from the Materials Project in space group P-1."]}, "run_times": {"this_property": ["r²SCAN DFPT Raman tensors and χ⁽²⁾ with their ground state (12 atoms, 18 k-points, 48-point k-mesh for the density and further k-points of its own for the field's response): 20 s on 16 vCPUs (AMD EPYC).", "r²SCAN DFPT Γ-point phonons, permittivity and Born charges with their ground state (12 atoms, 32 k-points, further k-points of its own for the field's response): 20 s on 16 vCPUs (AMD EPYC).", "Together these used 11 vCPU-minutes."]}}